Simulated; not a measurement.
{"formula": "InGa7N8", "space_group": "Cm", "property": "band gap under pressure", "method": {"name": "r²SCAN, from cells of slightly less and more volume with the shape and atoms relaxed, at 0 K", "program": "dft", "known_error": "In our tests of r²SCAN on nine mostly stiff crystals without moments, the gap's dE/d ln V was on average 1.0 eV from the measured one and its dE/dP 7 meV per GPa, though a soft crystal's error per GPa can be many times that."}, "notes": ["The remaining notes are on the crystal's structure and ground state.", "The gap in r²SCAN is typically 20 to 30% too narrow, by our tests."], "values": {"gap_slope_with_pressure_meV_per_GPa": 31.9, "gap_slope_with_log_volume_eV": -5.96, "least_direct_gap_slope_with_log_volume_eV": null, "hydrostatic_bulk_modulus_GPa": 187}, "structure": {"cell": {"a": 10.509, "b": 6.455, "c": 7.669, "beta": 133.15}, "sites": [["In", "2a", 0, 0, 0], ["Ga", "2a", 0.0865, 0, 0.6668], ["Ga", "2a", 0.501, 0, 0.0054], ["Ga", "2a", 0.578, 0, 0.6665], ["Ga", "4b", 0.2498, 0.2524, 0.5026], ["Ga", "4b", 0.3363, 0.2496, 0.1729], ["N", "2a", 0.2018, 0, 0.0009], ["N", "2a", 0.2747, 0, 0.6686], ["N", "2a", 0.69, 0, 0.0039], ["N", "2a", 0.7544, 0, 0.6489], ["N", "4b", 0.0246, 0.2636, 0.1807], ["N", "4b", 0.4376, 0.2522, 0.5038]], "relaxed_in": "r²SCAN", "starting_structure": "an ordered model of a disordered alloy, made by putting other elements into a structure from the Materials Project or the Crystallography Open Database and relaxing it with the learned potential PET-OMat"}, "ground_state": {"method": "r²SCAN", "program": "dft", "energy_above_hull_meV_per_atom": 30, "band_gap_eV": 1.87, "magnetic_order": "none"}, "notes_on_the_results": {"notes": ["With 2% less and more volume (steps of 0.02 in ln V), and the shape and atoms relaxed, the pressure changes by +3.90 and −3.58 GPa, which is a bulk modulus of 187 GPa. Each 1% of volume changes a by 0.32%, b by 0.34% and c by 0.33%, and the angles too.", "The r²SCAN gap changes by +119 meV when squeezed and by −120 meV when stretched, so dE/d ln V is −5.96 eV and dE/dP is 31.9 meV per GPa.", "The least direct gap is given no slope, since the cell folds the bands of a smaller one."]}, "run_times": {"this_property": ["r²SCAN relaxation in a fixed cell, 7 runs (16 atoms, 192 k-points): from 12 s (1 step) to 23 s (4 steps) on 16 vCPUs (AMD EPYC), summing to 2.1 min.", "r²SCAN single point with band energies, 3 runs (16 atoms, 45 k-points): from 37 s (bands at 46 k-points) to 48 s (bands at 59 k-points) on 4 vCPUs (Intel Xeon), summing to 2.2 min.", "Together these used 42 vCPU-minutes."]}}